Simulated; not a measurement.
{"formula": "ZrSnF6", "space_group": "Cmme", "property": "electric field gradients and quadrupole couplings", "method": {"name": "r²SCAN+rVV10", "program": "dft", "known_error": "In our tests on 74 crystals, 83 quadrupole couplings of various elements lay typically 10% from the measured ones, and within 25% four times in five, though small ones can be far off."}, "notes": ["The gradients are for atoms at rest. Vzz is the tensor's principal value of largest size. A coupling is the size of eQVzz/h, for the isotope's tabulated quadrupole moment Q (Stone, IAEA, INDC(NDS)-0833, 2021). A site's number counts its element's sites in the structure's order.", "Spin–orbit coupling is left out, which can move the gradients at and beside Sn. In our tests it moved some heavy elements' by next to nothing, and Bi's in Bi₂Se₃ by over half.", "The remaining notes are on the crystal's structure and ground state.", "The gap of a halide in r²SCAN+rVV10 is typically 25 to 35% too narrow, by our tests."], "caution": "The crystal's structure or ground state is in some doubt; see the notes after the results.", "structure": {"cell": {"a": 7.385, "b": 11.405, "c": 5.23}, "sites": [["Zr", "4a", 0.25, 0, 0], ["Sn", "4g", 0, 0.25, 0.4847], ["F", "8m", 0, 0.0626, 0.8222], ["F", "16o", 0.1813, 0.1319, 0.2494]], "relaxed_in": "r²SCAN+rVV10", "starting_structure": "a guess, made by putting other elements into another crystal's structure, and relaxing or resizing it with learned potentials"}, "values": {"sites": {"Zr": {"Vzz_1e21_V_per_m2": -4.89, "asymmetry": 0.17, "Vzz_axis": "along b", "isotope": "91Zr", "quadrupole_coupling_size_MHz": 20.8, "highest_NQR_line_MHz": 6.21}, "Sn": {"Vzz_1e21_V_per_m2": -6.97, "asymmetry": 0.44}, "F1": {"Vzz_1e21_V_per_m2": 6.07, "asymmetry": 0.77}, "F2": {"Vzz_1e21_V_per_m2": 8.55, "asymmetry": 0.17}}}, "ground_state": {"method": "r²SCAN+rVV10", "program": "dft", "energy_above_hull_meV_per_atom": 7, "magnetic_order": "none"}, "notes_on_the_results": {"notes": ["The remaining notes are on the crystal's structure and ground state.", "The crystal lies 7 meV per atom above another structure of this formula, a measured one (COD 1567866) in space group P2/c."]}, "run_times": {"this_property": ["r²SCAN+rVV10 single point with electric field gradients (16 atoms, 192 k-points): 9 s on 16 vCPUs (Intel Xeon)."]}}